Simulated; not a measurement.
{"material": "PtSe₂ on HfS₂", "family": "stacked monolayers of transition-metal dichalcogenides", "design": {"first": "HfS2", "second": "PtSe2"}, "what": "The band offsets of one monolayer on another. The barrier for an electron is the second sheet's conduction edge less the first's, and for a hole the first's valence edge less the second's. Where a sheet's two faces are of different elements, the one named last faces the other sheet. A polar sheet's free structure may be given either way up. No sheet's stability was tested. Structures are Cartesian, in Å.", "method": "Each free sheet is relaxed in r²SCAN+rVV10 within its structure type, after a rough relaxation in PBEsol. Its band edges against the vacuum are HSE06's, with r²SCAN's shift by spin–orbit coupling. A slightly strained common cell, relaxed in r²SCAN+rVV10, adds the dipole that joining makes. It stands for a twisted or incommensurate stack, on which the spacing and binding depend. The sheets' mixing of states and screening of each other are left out, as are excitons, and an alloy is one ordered cell. All is in VASP, without spin polarisation.", "check_against_measurements": {"summary": "Five measured barriers for electrons, all between dichalcogenides of Mo, W or Pt, were missed by 0.07 eV on average, and the difference between two that share a sheet by 0.13 eV, against 0.29 for predicting no change. Three are differences of excitons' energies that neglect their binding, so are probably too small (Baranowski 2017, Catanzaro 2023, Zhao 2024), one is converted from a valence offset (Li 2021, with Goryca 2019's gaps), and the only one from tunnelling spectra was missed by 0.26 eV (Zhang 2025). No polar sheet, no sheet of Zr, Hf or Pd, and no gap or binding energy was checked.", "properties": {"barrier for electrons": {"bar": "missed, with only five measured junctions and four independent changes, where it asks for six of each (their error in a change was 0.13 eV, against 0.29 for predicting none)", "least_change_taken_as_resolved": "0.3 eV"}}, "failed": {"barrier for holes": "an error in a change of 1.12 eV, against a bar of 0.35 and 1.07 for predicting no change, mostly through three doubtful measurements among nine"}}, "first": {"name": "HfS2", "formula": "HfS2", "structure_type": "octahedra, like CdI₂", "edges_against_the_facing_vacuum_eV": {"r2SCAN": {"valence": -6.692, "conduction": -5.065}, "HSE06": {"valence": -6.999, "conduction": -4.911}, "HSE06_with_spin_orbit_shift": {"valence": -6.925, "conduction": -4.918}}, "edges_in_this_cell's_zone": ["Γ", "M"], "gap_eV": 2.007, "least_direct_gap_eV": 2.883, "vacuum_rise_from_far_to_facing_side_eV": 0.0, "before_relaxing": {"symbols": ["S", "Hf", "S"], "cell": [[3.6465, 0.0, 0.0], [-1.82325, 3.157962, 0.0], [0.0, 0.0, 16.877623]], "positions": [[-0.0, 2.105308, 7.0], [0.0, 0.0, 8.438812], [1.82325, 1.052654, 9.877623]]}, "relaxed": {"symbols": ["S", "Hf", "S"], "cell": [[3.628752, 0.0, 0.0], [-1.814376, 3.142591, 0.0], [0.0, 0.0, 16.875097]], "positions": [[-0.0, 2.095061, 7.0], [-0.0, 0.0, 8.437548], [1.814376, 1.04753, 9.875097]]}}, "second": {"name": "PtSe2", "formula": "PtSe2", "structure_type": "octahedra, like CdI₂", "edges_against_the_facing_vacuum_eV": {"r2SCAN": {"valence": -5.928, "conduction": -4.34}, "HSE06": {"valence": -6.099, "conduction": -4.167}, "HSE06_with_spin_orbit_shift": {"valence": -5.895, "conduction": -4.154}}, "edges_in_this_cell's_zone": ["Γ", "0.49 Å⁻¹ from Γ"], "gap_eV": 1.741, "least_direct_gap_eV": 2.075, "vacuum_rise_from_far_to_facing_side_eV": 0.0, "before_relaxing": {"symbols": ["Se", "Pt", "Se"], "cell": [[3.6608, 0.0, 0.0], [-1.8304, 3.170346, 0.0], [0.0, 0.0, 16.888908]], "positions": [[-0.0, 2.113564, 7.0], [0.0, 0.0, 8.444454], [1.8304, 1.056782, 9.888908]]}, "relaxed": {"symbols": ["Se", "Pt", "Se"], "cell": [[3.688999, 0.0, 0.0], [-1.844499, 3.194767, 0.0], [0.0, 0.0, 16.65252]], "positions": [[-0.0, 2.129845, 7.0], [-0.0, 0.0, 8.32626], [1.844499, 1.064922, 9.65252]]}}, "alignment": "type II, with electrons in HfS₂ and holes in PtSe₂, 1.02 eV apart", "barriers_from_first_into_second_eV": {"electron": 0.718, "hole": -0.984}, "stack": {"principal_strains": [[0.0083, 0.0083], [-0.0081, -0.0081]], "spacing_A": 3.397, "rigid_binding_meV_per_A2": 14.19, "rise_of_second_sheet_by_the_dipole_eV": -0.045, "before_relaxing": {"symbols": ["S", "Hf", "S", "S", "Hf", "S", "S", "Hf", "S", "S", "Hf", "S", "S", "Hf", "S", "S", "Hf", "S", "S", "Hf", "S", "Se", "Pt", "Se", "Se", "Pt", "Se", "Se", "Pt", "Se", "Se", "Pt", "Se", "Se", "Pt", "Se", "Se", "Pt", "Se", "Se", "Pt", "Se"], "cell": [[9.680803, 0.0, 0.0], [-4.840401, 8.383821, 0.0], [0.0, 0.0, 22.866617]], "positions": [[4.148915, 0.798459, 7.0], [6.223373, 1.197689, 8.437548], [4.840402, 2.794607, 9.875097], [3.457429, 4.391525, 7.0], [5.531887, 4.790755, 8.437548], [4.148916, 6.387673, 9.875097], [0.691486, 1.996148, 7.0], [2.765944, 2.395377, 8.437548], [1.382972, 3.992296, 9.875097], [2.765943, 7.984591, 7.0], [0.0, 0.0, 8.437548], [8.297831, 1.596918, 9.875097], [-0.0, 5.589214, 7.0], [2.074458, 5.988443, 8.437548], [0.691486, 7.585362, 9.875097], [6.914859, 3.193836, 7.0], [-0.691486, 3.593066, 8.437548], [-2.074457, 5.189984, 9.875097], [-3.45743, 6.786903, 7.0], [-1.382972, 7.186132, 8.437548], [2.074458, 0.39923, 9.875097], [5.841887, 0.968459, 15.866617], [7.224859, 2.565377, 14.540357], [5.150402, 2.964607, 13.214097], [3.075944, 3.363836, 15.866617], [4.458915, 4.960755, 14.540357], [2.384458, 5.359984, 13.214097], [-2.455943, 8.154591, 15.866617], [3.76743, 1.367689, 14.540357], [1.692973, 1.766918, 13.214097], [0.31, 5.759213, 15.866617], [1.692972, 7.356132, 14.540357], [-0.381485, 7.755362, 13.214097], [-0.381486, 2.166147, 15.866617], [1.001486, 3.763066, 14.540357], [-1.072971, 4.162295, 13.214097], [3.76743, 6.956902, 15.866617], [0.31, 0.17, 14.540357], [7.916346, 0.569229, 13.214097], [6.533373, 4.561525, 15.866617], [-1.764458, 6.158443, 14.540357], [5.841888, 6.557673, 13.214097]]}, "relaxed": {"symbols": ["S", "Hf", "S", "S", "Hf", "S", "S", "Hf", "S", "S", "Hf", "S", "S", "Hf", "S", "S", "Hf", "S", "S", "Hf", "S", "Se", "Pt", "Se", "Se", "Pt", "Se", "Se", "Pt", "Se", "Se", "Pt", "Se", "Se", "Pt", "Se", "Se", "Pt", "Se", "Se", "Pt", "Se"], "cell": [[9.680803, 0.0, 0.0], [-4.840401, 8.383821, 0.0], [0.0, 0.0, 22.935476]], "positions": [[4.14878, 0.796173, 7.00102], [6.22309, 1.197349, 8.424316], [4.837924, 2.793105, 9.839787], [3.455216, 4.392561, 7.001167], [5.532067, 4.791212, 8.425384], [4.147831, 6.387663, 9.853889], [0.692767, 1.996505, 7.000514], [2.76569, 2.395901, 8.424984], [1.382586, 3.990394, 9.85445], [2.766137, 7.985004, 7.000601], [0.000145, -0.000299, 8.42631], [8.29852, 1.601016, 9.847742], [-0.000127, 5.588834, 7.004392], [2.074305, 5.988956, 8.425604], [0.69598, 7.5859, 9.848352], [6.915862, 3.195564, 7.001233], [-0.690641, 3.592604, 8.425268], [-2.077563, 5.191987, 9.852428], [-3.457999, 6.785971, 7.0], [-1.384226, 7.185742, 8.425672], [2.075854, 0.395681, 9.852062], [5.841373, 0.969018, 15.933724], [7.225999, 2.565254, 14.591005], [5.153108, 2.966198, 13.257046], [3.076178, 3.365317, 15.934237], [4.458914, 4.962123, 14.588997], [2.382444, 5.36109, 13.2435], [-2.455541, 8.154637, 15.932181], [3.766974, 1.368071, 14.591115], [1.690949, 1.772167, 13.244986], [0.309775, 5.758586, 15.935476], [1.691885, 7.355708, 14.590322], [-0.386044, 7.755001, 13.248796], [-0.379846, 2.166007, 15.933542], [1.002333, 3.763746, 14.590451], [-1.068823, 4.159749, 13.245389], [3.766883, 6.95728, 15.932197], [0.310928, 0.169639, 14.587797], [7.913883, 0.564091, 13.248489], [6.532331, 4.560467, 15.933394], [-1.763905, 6.156872, 14.589736], [5.84604, 6.557566, 13.242508]]}}, "run_times": ["r²SCAN+rVV10 relaxation of a free sheet in VASP, on 9×9 k-points, 2 runs (3 atoms): 258 to 265 s each on 16 vCPUs (Intel Xeon).", "r²SCAN and HSE06 bands of a free sheet in VASP, on 18×18 k-points (3 atoms): 206 s on 16 vCPUs (Intel Xeon).", "r²SCAN bands of a free sheet with spin–orbit coupling in VASP, on 36×36 k-points (3 atoms): 525 s on 16 vCPUs (AMD EPYC).", "r²SCAN and HSE06 bands of a free sheet in VASP, on 12×12 k-points (3 atoms): 101 s on 16 vCPUs (AMD EPYC).", "r²SCAN bands of a free sheet with spin–orbit coupling in VASP, on 24×24 k-points (3 atoms): 111 s on 16 vCPUs (AMD EPYC).", "r²SCAN+rVV10 search for the stack's spacing in VASP, on 3×3 k-points (42 atoms): 1,009 s on 16 vCPUs (Intel Xeon).", "r²SCAN+rVV10 relaxation of the stack in VASP, on 3×3 k-points (42 atoms): 1,277 s on 16 vCPUs (Intel Xeon).", "r²SCAN+rVV10 energy and dipole of the stack in VASP, on 3×3 k-points (42 atoms): 714 s on 16 vCPUs (Intel Xeon).", "r²SCAN+rVV10 energy and dipole of the stack's lower sheet in VASP, on 3×3 k-points (21 atoms): 583 s on 16 vCPUs (Intel Xeon).", "r²SCAN+rVV10 energy and dipole of the stack's upper sheet in VASP, on 3×3 k-points (21 atoms): 250 s on 16 vCPUs (AMD EPYC)."]}